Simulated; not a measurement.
{"material": "amorphous SiO₂/largely crystalline HfO₂ with an oxide layer of 50% Ga and 50% Sr", "family": "dipole layers between amorphous silica and largely crystalline hafnia", "design": {"dopant": "Sr", "codopant": "Ga", "share": 50}, "added_cations_1e14_per_cm2": {"Ga": 3.63, "Sr": 3.63}, "method": "Learned potentials made this structure. NEP89 quenched the two films, and PET-MAD relaxed them, and then, with every mass set to 25 u, melted the middle of the stack at 5000 K, held it at 3200 K for 4.5 ps, cooled it to 1400 K in 9 ps and then to 100 K, and relaxed it. r²SCAN at 500 eV (PAW, Γ point, dipole correction) then relaxed it for up to 12 steps, towards 0.12 eV/Å. Atoms tagged 0 stayed where the potentials put them, and those tagged 2 moved as one body. The undoped stacks' and crystalline oxides' values were calculated beforehand in the DFT code, with the same PAW files. A threshold shift is the vacuum step of a blank, which is the same stack with a layer of HfO₂, less this stack's.", "check_against_measurements": "This method missed its check: for six elements, differences between mean shifts were 0.32 V off, where 0.25 was allowed and predicting no change gives 0.44. That supports a large change's direction, and not its size. The other quantities are unchecked. No measured shift was compared for Ga. Measured with Sr alone, in other stacks: the most negative of five caps of unknown dose (Kirsch et al., Applied Physics Letters, 2008), whose shifts were 0.25 to 0.6 V in size (Sivasubramani et al., VLSI Symposium 2007).", "limits": "There is no silicon channel, gate metal or fixed charge, and the layer was put at the interface by hand. The potentials have no explicit long-range electrostatics. PET-MAD's energies favour large dipoles more than r²SCAN's do, so it probably exaggerates differences between layers. The slab's free faces can set its gap. The melt's height is fixed by an assumed volume for each oxide, which the added thickness mostly repeats.", "note": "This is one small glass. Its step scatters from glass to glass by 0.6 to 1.2 V, depending on the layer, so only the mean of many is a prediction. A state's shares are as the DFT code divides it among the atoms, and another division would give other shares.", "zero_of_the_shifts": "The blank only adds HfO₂ to HfO₂, which should shift nothing, yet its vacuum step lies 0.26 ± 0.05 V from that of the stack with no layer, for an unknown cause. So the zero of these shifts is unsure by about that much, and those from the blank were mostly more negative than the measured ones.", "threshold_shift_of_all_cells_V": {"mean": -0.615, "standard_error": 0.08, "cells": 128, "mean_from_the_stack_with_no_layer": -0.35}, "r2SCAN": {"vacuum_step_hafnia_less_silica_eV": -1.414, "slab_gap_eV": 3.862, "highest_filled_state_shares": {"O": 0.95, "Si": 0.0, "Hf": 0.03, "Sr": 0.01, "Ga": 0.0}, "lowest_empty_state_shares": {"O": 0.41, "Si": 0.0, "Hf": 0.57, "Sr": 0.01, "Ga": 0.01}, "threshold_shift_V": -0.226, "largest_force_left_eV_per_angstrom": 0.119, "dopants": {"Ga": {"effective_coordination_number": 3.83, "oxygen_bond_angstrom": 1.855, "share_of_its_oxygens_on_Si": 0.36, "share_of_its_oxygens_on_Hf": 0.57}, "Sr": {"effective_coordination_number": 4.72, "oxygen_bond_angstrom": 2.514, "share_of_its_oxygens_on_Si": 0.29, "share_of_its_oxygens_on_Hf": 0.71}}, "Si_O_Si_bridges": 44, "oxygens_on_one_Si": 8, "O_O_bonds": 0}, "HSE06_on_that_structure": {"vacuum_step_hafnia_less_silica_eV": -1.54, "slab_gap_eV": 4.889}, "structure_from_the_learned_potentials": {"cell_angstrom": [10.5, 10.5, 29.0], "elements": "O O Si O Si O Si O O O O Si O Si O O Si O O O O O O Si O O O O Si O O O Si Si Si O O Si O O Si O Si O O Si Si O O Si O Si Si O Si Si O O O O O O O O O O O Si O O Si Si O O Hf Hf O O O Hf Hf O O O O Hf Hf O Hf O Hf Hf O O O O O O O Hf Hf O O O O O O O O O Hf Hf O O O Hf Hf O O Hf O Hf O O O O Hf O Hf Hf O Hf Hf O O O O O Hf O Hf O O O O Sr O O Ga O O O Ga O O O Sr O Ga Sr Ga Sr", "tags": "000011001110110101010000001100001000010110110011101011110100011001001010111221221112122122212111212211112111122112121222212221112221122212121221111111111111111111", "positions_angstrom": [[2.664, 7.051, 7.51], [5.564, 3.476, 7.981], [6.219, 0.589, 7.011], [2.446, 10.055, 8.921], [4.634, 4.272, 11.857], [6.545, 0.007, 10.421], [6.163, 3.412, 6.48], [1.375, 8.033, 5.477], [0.06, 10.391, 12.831], [6.773, 6.549, 10.037], [5.769, 8.348, 11.605], [8.824, 4.387, 7.299], [8.198, 2.034, 12.886], [8.338, 2.564, 11.391], [7.292, 1.156, 8.123], [0.779, 5.502, 11.23], [5.41, 6.345, 5.987], [4.164, 7.204, 9.791], [6.736, 7.254, 5.678], [0.109, 9.779, 10.249], [0.376, 8.959, 7.728], [8.032, 5.595, 7.978], [9.531, 3.603, 8.539], [0.558, 3.048, 8.561], [3.46, 4.846, 8.559], [6.916, 9.828, 6.276], [5.731, 3.581, 12.795], [6.979, 2.643, 10.462], [0.179, 8.973, 6.13], [4.008, 6.889, 5.293], [3.392, 2.081, 8.581], [5.607, 4.732, 5.663], [0.365, 3.902, 11.371], [7.649, 8.38, 6.469], [3.836, 6.4, 8.437], [9.908, 4.815, 6.158], [5.872, 1.86, 6.014], [9.99, 9.414, 11.723], [5.21, 6.528, 7.586], [1.386, 7.639, 9.756], [8.091, 2.091, 14.509], [7.77, 8.082, 8.079], [5.436, 7.017, 10.796], [9.367, 6.828, 9.844], [9.162, 8.438, 5.831], [3.307, 0.58, 7.959], [7.98, 6.794, 9.022], [8.537, 3.465, 15.123], [9.246, 3.889, 11.302], [0.934, 4.253, 6.052], [3.177, 4.232, 12.573], [4.21, 3.451, 8.845], [7.385, 1.212, 9.736], [6.459, 10.22, 13.188], [1.115, 9.148, 9.146], [6.803, 9.596, 11.757], [0.987, 2.714, 5.431], [4.519, 3.552, 10.421], [1.383, 4.032, 7.582], [1.86, 5.415, 5.419], [4.829, 0.07, 7.707], [1.034, 3.117, 10.097], [8.888, 1.3, 10.433], [2.594, 0.757, 6.504], [7.766, 3.491, 6.499], [8.846, 0.765, 15.13], [0.278, 0.039, 5.624], [2.464, 6.873, 5.89], [4.947, 5.88, 11.814], [0.528, 1.597, 7.812], [0.239, 6.926, 10.657], [1.073, 1.298, 6.283], [3.781, 1.144, 12.783], [1.784, 5.81, 17.686], [8.364, 5.259, 19.595], [2.43, 8.713, 23.286], [0.96, 8.716, 21.893], [2.682, 8.955, 17.592], [8.93, 8.724, 21.686], [2.432, 1.712, 23.286], [9.281, 8.65, 19.342], [9.819, 0.085, 19.931], [4.935, 9.512, 19.374], [1.284, 10.465, 23.707], [7.496, 3.405, 20.088], [2.431, 5.21, 23.284], [10.348, 3.463, 22.17], [2.275, 3.808, 19.414], [7.684, 5.215, 23.27], [3.729, 6.962, 23.656], [5.094, 6.964, 22.18], [3.215, 1.883, 19.396], [3.728, 10.463, 23.661], [7.688, 1.94, 18.066], [0.823, 3.261, 12.75], [5.665, 7.555, 17.027], [8.931, 1.714, 21.688], [9.717, 5.146, 18.141], [0.963, 5.212, 21.887], [5.092, 10.464, 22.183], [3.757, 5.324, 19.485], [10.159, 6.818, 20.142], [2.455, 0.117, 19.961], [8.38, 9.182, 11.718], [3.676, 8.718, 21.7], [1.48, 1.444, 14.956], [10.158, 3.496, 20.024], [4.812, 3.572, 20.068], [4.316, 0.06, 15.461], [6.206, 8.715, 21.887], [5.095, 3.463, 22.18], [6.161, 3.301, 18.522], [4.44, 4.786, 17.683], [6.208, 1.712, 21.894], [3.707, 3.141, 14.986], [10.349, 6.964, 22.169], [3.079, 8.822, 19.591], [8.981, 6.967, 23.638], [6.538, 10.462, 23.705], [7.683, 8.715, 23.272], [8.934, 5.216, 21.685], [6.177, 8.039, 18.816], [1.284, 3.464, 23.707], [8.979, 10.467, 23.649], [3.68, 1.711, 21.7], [10.378, 8.144, 17.824], [1.3, 7.458, 16.523], [4.987, 6.86, 20.021], [7.686, 1.713, 23.276], [10.346, 10.467, 22.173], [3.728, 3.459, 23.656], [2.555, 0.085, 16.346], [8.929, 1.94, 19.618], [6.208, 5.215, 21.886], [6.539, 3.467, 23.701], [1.286, 6.961, 23.702], [2.356, 6.817, 19.884], [8.979, 3.465, 23.641], [0.826, 5.366, 19.336], [3.68, 5.21, 21.7], [2.563, 2.458, 13.472], [0.962, 1.715, 21.891], [6.54, 6.966, 23.7], [7.756, 7.166, 19.706], [0.311, 6.447, 15.211], [1.994, 6.337, 13.408], [6.395, 1.927, 14.871], [5.957, 5.209, 15.32], [5.472, 3.645, 14.591], [0.095, 7.861, 11.992], [7.048, 5.038, 18.106], [3.117, 6.697, 15.542], [4.709, 6.149, 16.292], [2.203, 1.552, 17.664], [4.841, 1.726, 18.247], [7.676, 9.353, 18.396], [6.439, 0.23, 16.842], [1.069, 9.436, 15.514], [5.118, 0.664, 13.898], [2.011, 3.719, 16.582], [0.035, 0.229, 14.606], [8.452, 5.567, 16.001]]}, "structure_after_r2SCAN": {"cell_angstrom": [10.5, 10.5, 29.0], "elements": "O O Si O Si O Si O O O O Si O Si O O Si O O O O O O Si O O O O Si O O O Si Si Si O O Si O O Si O Si O O Si Si O O Si O Si Si O Si Si O O O O O O O O O O O Si O O Si Si O O Hf Hf O O O Hf Hf O O O O Hf Hf O Hf O Hf Hf O O O O O O O Hf Hf O O O O O O O O O Hf Hf O O O Hf Hf O O Hf O Hf O O O O Hf O Hf Hf O Hf Hf O O O O O Hf O Hf O O O O Sr O O Ga O O O Ga O O O Sr O Ga Sr Ga Sr", "tags": "000011001110110101010000001100001000010110110011101011110100011001001010111221221112122122212111212211112111122112121222212221112221122212121221111111111111111111", "positions_angstrom": [[2.664, 7.051, 7.51], [5.564, 3.476, 7.981], [6.219, 0.589, 7.011], [2.446, 10.055, 8.921], [4.652, 4.284, 11.858], [6.572, 0.013, 10.423], [6.163, 3.412, 6.48], [1.375, 8.033, 5.477], [0.068, 10.348, 12.861], [6.804, 6.566, 10.045], [5.78, 8.364, 11.598], [8.824, 4.387, 7.299], [8.248, 2.056, 12.892], [8.368, 2.57, 11.39], [7.292, 1.156, 8.123], [0.814, 5.495, 11.226], [5.41, 6.345, 5.987], [4.177, 7.2, 9.793], [6.736, 7.254, 5.678], [0.121, 9.765, 10.263], [0.376, 8.959, 7.728], [8.032, 5.595, 7.978], [9.531, 3.603, 8.539], [0.558, 3.048, 8.561], [3.46, 4.846, 8.559], [6.916, 9.828, 6.276], [5.742, 3.588, 12.805], [7.005, 2.653, 10.468], [0.179, 8.973, 6.13], [4.008, 6.889, 5.293], [3.392, 2.081, 8.581], [5.607, 4.732, 5.663], [0.402, 3.897, 11.37], [7.649, 8.38, 6.469], [3.836, 6.4, 8.437], [9.908, 4.815, 6.158], [5.872, 1.86, 6.014], [10.0, 9.39, 11.735], [5.21, 6.528, 7.586], [1.405, 7.637, 9.752], [8.137, 2.128, 14.515], [7.77, 8.082, 8.079], [5.458, 7.025, 10.793], [9.401, 6.816, 9.82], [9.162, 8.438, 5.831], [3.307, 0.58, 7.959], [8.001, 6.795, 9.019], [8.576, 3.504, 15.133], [9.282, 3.894, 11.3], [0.934, 4.253, 6.052], [3.199, 4.262, 12.58], [4.21, 3.451, 8.845], [7.404, 1.221, 9.737], [6.488, 10.234, 13.187], [1.119, 9.145, 9.147], [6.821, 9.602, 11.756], [0.987, 2.714, 5.431], [4.529, 3.558, 10.423], [1.383, 4.032, 7.582], [1.86, 5.415, 5.419], [4.829, 0.07, 7.707], [1.052, 3.111, 10.09], [8.912, 1.307, 10.427], [2.594, 0.757, 6.504], [7.766, 3.491, 6.499], [8.9, 0.81, 15.143], [0.278, 0.039, 5.624], [2.464, 6.873, 5.89], [5.0, 5.882, 11.814], [0.528, 1.597, 7.812], [0.264, 6.913, 10.651], [1.073, 1.298, 6.283], [3.823, 1.17, 12.792], [1.761, 5.836, 17.718], [8.358, 5.26, 19.648], [2.408, 8.716, 23.344], [0.937, 8.72, 21.95], [2.721, 8.988, 17.633], [8.908, 8.728, 21.743], [2.409, 1.715, 23.343], [9.281, 8.66, 19.398], [9.818, 0.088, 20.007], [4.943, 9.537, 19.492], [1.262, 10.468, 23.765], [7.486, 3.396, 20.151], [2.408, 5.213, 23.341], [10.325, 3.466, 22.228], [2.277, 3.824, 19.447], [7.662, 5.218, 23.328], [3.706, 6.965, 23.714], [5.071, 6.967, 22.238], [3.219, 1.905, 19.436], [3.705, 10.466, 23.719], [7.694, 1.948, 18.12], [0.859, 3.241, 12.744], [5.656, 7.578, 17.105], [8.908, 1.717, 21.746], [9.703, 5.161, 18.188], [0.94, 5.215, 21.945], [5.069, 10.467, 22.241], [3.768, 5.338, 19.546], [10.15, 6.818, 20.199], [2.442, 0.139, 20.0], [8.391, 9.162, 11.715], [3.654, 8.721, 21.758], [1.536, 1.454, 14.962], [10.139, 3.502, 20.072], [4.802, 3.57, 20.118], [4.361, 0.1, 15.479], [6.184, 8.718, 21.945], [5.072, 3.466, 22.238], [6.171, 3.297, 18.582], [4.421, 4.808, 17.723], [6.186, 1.715, 21.951], [3.74, 3.181, 14.988], [10.327, 6.967, 22.227], [3.078, 8.851, 19.649], [8.959, 6.97, 23.696], [6.516, 10.465, 23.763], [7.661, 8.718, 23.33], [8.912, 5.219, 21.743], [6.18, 8.069, 18.887], [1.261, 3.467, 23.765], [8.957, 10.47, 23.706], [3.658, 1.714, 21.757], [10.403, 8.176, 17.89], [1.33, 7.498, 16.569], [4.998, 6.865, 20.076], [7.663, 1.716, 23.334], [10.323, 10.47, 22.231], [3.706, 3.462, 23.714], [2.602, 0.108, 16.379], [8.926, 1.939, 19.68], [6.186, 5.218, 21.944], [6.517, 3.47, 23.759], [1.264, 6.964, 23.759], [2.364, 6.831, 19.912], [8.956, 3.468, 23.699], [0.823, 5.385, 19.366], [3.658, 5.213, 21.758], [2.611, 2.477, 13.488], [0.94, 1.718, 21.949], [6.518, 6.969, 23.758], [7.761, 7.177, 19.739], [0.336, 6.505, 15.242], [1.999, 6.348, 13.462], [6.445, 1.959, 14.87], [5.972, 5.236, 15.36], [5.508, 3.681, 14.603], [0.095, 7.834, 11.992], [7.041, 5.039, 18.163], [3.136, 6.721, 15.59], [4.727, 6.168, 16.345], [2.229, 1.568, 17.694], [4.847, 1.734, 18.286], [7.678, 9.381, 18.459], [6.491, 0.251, 16.857], [1.11, 9.462, 15.553], [5.162, 0.696, 13.909], [2.099, 3.754, 16.636], [0.083, 0.249, 14.622], [8.478, 5.61, 16.029]]}, "run_times": ["melt and quench of 2 cells with the learned potential PET-MAD, 64 runs (162 atoms): 2,303 to 5,479 s each on 4 vCPUs (AMD EPYC, Intel Xeon).", "r²SCAN relaxation, 128 runs (162 atoms): 106 to 926 s each on 16 vCPUs (AMD EPYC, Intel Xeon).", "HSE06 single point, 4 runs (162 atoms): 407 to 569 s each on 16 vCPUs (AMD EPYC)."]}